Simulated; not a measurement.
{"film": "amorphous InGaZnO₄ of low density (5.53 g/cm³)", "defect": "one added H", "series": "Added H atoms in amorphous InGaZnO₄ of low density (5.53 g/cm³), from site to site", "method": "Plane-wave PAW DFT in our DFT code, at the one k-point (¼, ¼, ¼) and at the film's own fixed lattice. r²SCAN found the structures, with the middle of a smooth cutoff at 330 eV in the searches and then at 540 eV. HSE06, DD-PBE0 and HISS are single points at those structures, at 510 eV. DD-PBE0 has 1/ε∞ = 0.292 of exact exchange, by the film's calculated ε∞, and HISS is a double range-separated hybrid. An even number of electrons was relaxed without spin, and then tested for a lower magnetic state in r²SCAN, but in the hybrids only at saddles with a narrow gap. \"HSE06, relaxed\" is no single point, but has each structure converged again in HSE06. At each charge DFT relaxed starting structures about the site, and for a full shell that stayed there a learned potential proposed more. The lowest form at the site was taken, which needn't be the lowest in the cell. Where hops were searched, it then settled, step by step, into any lower minimum that it reaches with its electrons kept, either over less than 0.2 eV or, if that minimum is no hop away, by a way no higher than its lowest hop. Values are for the settled form unless they say otherwise. H was searched throughout one sphere, of radius 3.5 Å about an O, so its forms lie at different places. At +1 it's a hydroxyl. At −1 it was searched as H⁻ on metal, and separately as a hydroxyl beside two electrons that metals trap within 4.2 Å of the H, and a level takes the lower of those in each method unless it says otherwise. That second search mostly began by drawing two metals together as the O between them made way. It had no learned potential, hops or settling, so how fast its form arises is unknown, and charge 0 wasn't started from it. A formation energy has the Fermi level at the conduction edge, counts O from ½O₂ and H from ½H₂ at rest, and has Kumagai and Oba's correction for a charge's images. A level (q/q′) is the Fermi level at which those charges tie. Levels are counted from the same method's conduction edge in the perfect cell, with its atoms at rest, so a negative one is in the gap and a positive one in the band. That edge is at Γ, from a 2×2×2 mesh. Electrons that spread over more than a quarter of the atoms are the band's, and give no value. Atoms' shares and charges, lengths and harmonic wavenumbers are r²SCAN's. A free energy adds the ideal gas and three modes for each atom that comes or goes, and no other change in the film's vibrations or edges. To see whether the glass itself had relaxed, each full shell's form was undone, with any missing O put back in the best of up to 25 holes. A form one hop away wasn't, and may include such a gain. It's the end of one of the lowest few hops, and others may end lower. In, Ga and Zn count as bonded to O within 2.65, 2.35 and 2.5 Å, and to H within 2.45, 2.2 and 2.25. A bond to O is broken or made if it passes that by 0.15 Å on both sides. Coordinates are in Å from the O, the vacant site, the H or the middle of two H.", "film's_making": "The film is modelled by 8 cubic, periodic and stoichiometric cells of 168 atoms, with no surface and no hydrogen of their own. A learned potential cooled each from a melt, at 10 K/ps from 1,900 to 700 K, in a swollen box that it then released, which left it less dense, with wider voids. r²SCAN relaxed the cells to zero pressure, though a cube keeps a shear stress of about 1 GPa, and aged them: it put a vacancy (neutral, and +2) or a proton at each O, or a hydride beside each metal atom, relaxed, undid that and relaxed again, and kept any form that was over 0.04 eV lower with no O–O or metal–metal bond. A wider search can still find lower ones. A sputtered or ALD film isn't made so, and its structure may differ.", "known_errors": "At 34 sites r²SCAN's search was repeated with twice the effort and another seed. Of their 60 forms, 49 kept their energy within 0.05 eV. Seven came out lower, by up to 0.4 eV (about 30% of r²SCAN's gap), and four higher, by up to 0.75. Forms in five compositions were relaxed again in cells eight times as large, in r²SCAN at the lower cutoff and with no new search. Some bare vacancies then gave their electrons to the band, and fell by 0.4 to 1.5 eV (30% of r²SCAN's gap or more), so the small cell can hold forms that a film wouldn't. They were all three neutral ones whose filled level lay within 0.3 eV of the conduction edge, three of 13 from there to 0.7, and seven of nine at +1 within 0.6, but none of 13 deeper forms. With electrons kept at the defect, 39 levels moved by 0.05 eV (root mean square; 4% of that gap), and 81 formation energies by 0.06, but 20 others, in which more than five atoms move over 0.5 Å, by 0.18 (15%). At the same structures, 16 r²SCAN levels differed in VASP by 0.04 eV, and 40 formation energies by 0.07 (root mean squares; 3 and 5% of the gap). From each method's conduction edge, 29 levels lay on average 0.57 eV higher in r²SCAN than in the RPA with G₀W₀'s edge, and 0.40 higher in HSE06 (19 and 14% of G₀W₀'s gap). DD-PBE0's and HISS's differed from the RPA's by 2 and 5% of it (root mean squares), though their gaps are 17% wider. Those tests were made before the hydroxyl was searched at −1. With about twice the starts its energy stayed within 0.05 eV at 17 of 24 sites, fell at six, by up to 0.3 eV (about 25% of r²SCAN's gap), and rose at one, by 0.4. A site then also starts from the whole cell's other minima, which lowered about one in eight, by a median of 0.3 eV and up to 1.2. Others may be missed by as much. In cells eight times as large, 20 forms with two electrons trapped beside one H were relaxed again too. Five of the nine whose filled level lay over r²SCAN's conduction edge or within 0.3 eV of it gave them to the band, but none of 11 deeper ones. With their electrons kept, their levels moved by 0.05 eV (root mean square; 3% of r²SCAN's gap). With the hydroxyl, 13 r²SCAN levels differed in VASP by 0.02 eV (2% of the gap), and 11 lay on average 0.57 eV over the RPA's, HSE06's 0.36 over, DD-PBE0's 0.04 under and HISS's 0.06 over (19, 12, 1 and 2% of G₀W₀'s gap). The correction for images puts its whole charge at the H, which by a model of two point charges lowers its level by about 0.02 eV.", "lab_check": "We found no measured thermodynamic level or formation energy of this defect in an amorphous film, so those and their trends with composition are unchecked. r²SCAN and HSE06 make H a shallow donor in crystalline ZnO, In₂O₃ and β-Ga₂O₃, as H or muonium is observed to be, while DD-PBE0 and HISS put its (+1/−1) level 0.3 eV under β-Ga₂O₃'s conduction edge. In dense amorphous InGaZnO₄ each method makes the lowest H⁺ stabler than the lowest H⁻ up to the conduction edge, in all eight cells, and in HSE06 no neutral atom was stable at any of 58 sites, as measured carriers and muons imply. A hydroxyl beside two trapped electrons, which was searched after that check, is stabler than the cell's lowest H⁺ at the edge in one of them in DD-PBE0 and HISS, and in none in r²SCAN or HSE06. With no bar set, H⁻'s filled level there (at the 50 or so sites where it stood out from the valence band) was on average 27% shallower in HSE06 than a measured state that grows with H but may be OH's, and 3 to 6% deeper in HISS and DD-PBE0. Five of hydrogen's harmonic wavenumbers in crystalline ZnO and In₂O₃ were 5.3% from measured ones in r²SCAN (root mean square, with the stretches' anharmonicity taken out), which just misses our bar of 5%. HSE06's gap of amorphous InGaZnO₄ is 21% under measured ones, and DD-PBE0's and HISS's are 8 to 9% over.", "cell": {"atoms": "In24 Ga24 Zn24 O96", "side_Å": 13.16, "film's_density_g/cm³": 5.53}, "site": "cell 4, site 114, an O that was chosen at random, apart from its cell's others", "cell's_gap_eV": {"r²SCAN": 1.46, "HSE06": 2.6, "DD-PBE0": 3.71, "HISS": 3.5, "HSE06, relaxed": 2.68}, "calculated_static_permittivity_in_the_correction": 11.0, "charges": [{"charge": "+1", "starting_structures": "52, of which 14 went to another place or bonding", "hydrogen_is": "a hydroxyl", "hydrogen": [{"nearest_O_Å": 0.993, "next_O_Å": 1.74, "between_those_O_Å": 2.68, "nearest_O's_metals": "Zn at 2.09 Å (4 O), Ga at 2.11 Å (5 O), In at 2.15 Å (5 O)", "Bader_charge_e": 0.63}], "from_the_chosen_site_Å": 3.46, "film's_change": {"furthest_move": "Zn by 1.33 Å", "move_over_0.5_Å": "1 Zn and 1 O", "bonds_broken": "2 Zn–O", "bonds_made": "1 Zn–O"}, "atoms_within_3.5_Å_xyz": "H 0.00 0.00 0.00; O 0.85 0.48 0.19; O -1.09 -1.36 -0.07; Zn 1.76 -0.58 1.74; In 2.23 -0.11 -1.35; Zn -2.34 -0.31 -1.13; O -0.94 2.45 0.34; Ga 0.65 2.27 1.29; Zn -1.16 -1.95 1.80; O -1.53 0.94 -2.32; O 2.34 -2.01 0.55; Ga -0.72 -3.00 -0.89; Zn -1.03 2.66 -1.55; O 1.18 -0.45 -3.16; O 2.37 1.24 2.11; O 0.65 -1.82 2.81", "H's_wavenumbers_cm⁻¹": [3206, 1122, 853], "formation_energy_eV": {"r²SCAN": -1.02, "HSE06": -0.87, "DD-PBE0": -0.42, "HISS": -0.54}, "of_which_the_images'_correction_in_r²SCAN_eV": 0.12}, {"charge": "0", "searched_without": "any start from the hydroxyl beside trapped electrons, which with one electron may be a form too, and the lowest", "starting_structures": "2, of which 1 gave electrons to the conduction band", "hydrogen_is": "H on metal", "hydrogen": [{"nearest_O_Å": 2.465, "its_metals": "Zn at 1.78 Å (4 O), Zn at 1.80 Å (4 O)", "Bader_charge_e": -0.21}], "from_the_chosen_site_Å": 3.43, "film's_change": {"furthest_move": "Zn by 0.24 Å"}, "formation_energy_eV": {"r²SCAN": 1.94, "HSE06": 2.35, "DD-PBE0": 2.41, "HISS": 2.53}}, {"charge": "−1", "searched_as": "H⁻ on metal", "starting_structures": "45, of which 9 went to another place or bonding and 2 gave electrons to the conduction band", "hydrogen_is": "H on metal", "hydrogen": [{"nearest_O_Å": 2.523, "its_metals": "Zn at 1.68 Å (4 O), Zn at 1.88 Å (4 O), Zn at 2.06 Å (4 O)", "Bader_charge_e": -0.48}], "from_the_chosen_site_Å": 3.18, "film's_change": {"furthest_move": "Zn by 0.36 Å"}, "atoms_within_3.5_Å_xyz": "H 0.00 0.00 0.00; Zn -0.82 0.72 1.28; Zn -0.66 -1.76 -0.13; Zn 1.92 -0.55 -0.50; O 1.30 -2.02 0.78; O 1.37 0.62 -2.05; O 0.47 2.39 0.83; O -0.54 -1.56 -2.03; Ga 1.16 2.22 -0.92; O -2.15 -1.19 1.09; Zn -0.75 0.25 -2.60; O -0.15 -0.05 2.98; Zn 1.52 -0.91 2.43; O -0.51 2.36 -1.81; O -2.55 1.54 0.81; O 2.88 1.16 0.04", "H's_wavenumbers_cm⁻¹": [1439, 1022, 644], "highest_filled_Kohn–Sham_level_with_over_8%_on_H,_where_near_or_over_the_valence_edge_eV": {"r²SCAN": -0.95, "HSE06": -1.92, "DD-PBE0": -2.98, "HISS": -2.66, "HSE06, relaxed": -1.98}, "formation_energy_eV": {"r²SCAN": 0.89, "HSE06": 0.73, "DD-PBE0": 0.25, "HISS": 0.36, "HSE06, relaxed": 0.69}, "of_which_the_images'_correction_in_r²SCAN_eV": 0.14, "to_add_for_a_free_energy_eV": {"for its H, against 0.05 bar of H₂": {"100 °C": 0.31, "250 °C": 0.43}}}, {"charge": "−1", "searched_as": "a hydroxyl beside two trapped electrons", "starting_structures": "89, of which 29 gave electrons to the conduction band, 5 trapped their charge elsewhere in the film and 25 went to another place or bonding", "hydrogen_is": "a hydroxyl", "hydrogen": [{"nearest_O_Å": 0.962, "next_O_Å": 2.29, "between_those_O_Å": 2.72, "nearest_O's_metals": "Ga at 1.84 Å (5 O), Zn at 1.95 Å (4 O)", "Bader_charge_e": 0.58}], "trapped_electrons": {"of_the_highest_filled_level": "In with 4 O has 21% (and gains 0.72 e), Zn with 3 O has 20% (and gains 0.43 e)", "closest_of_those_metals": "In–Zn at 2.57 Å, against 3.06 in the perfect film"}, "from_the_chosen_site_Å": 2.63, "film's_change": {"furthest_move": "O by 2.55 Å", "move_over_0.5_Å": "8 O, 3 Zn, 1 In and 2 Ga", "bonds_broken": "2 In–O, 1 Ga–O and 6 Zn–O", "bonds_made": "2 In–O, 1 Ga–O and 5 Zn–O"}, "atoms_within_3.5_Å_xyz": "H 0.00 0.00 0.00; O 0.21 -0.92 -0.16; O 1.40 1.20 -1.37; Ga 1.29 -1.13 -1.64; Zn -1.23 -2.10 0.41; Ga 1.23 2.37 0.00; O -2.10 -0.80 1.63; O -0.41 2.72 0.77; In -0.59 1.18 -2.60; Zn -2.51 1.39 -0.90; O 2.03 1.89 1.63; O 0.67 -0.46 -3.24", "H's_wavenumbers_cm⁻¹": [3789, 912, 585], "trapped_electrons'_Kohn–Sham_level_eV": {"r²SCAN": -0.46, "HSE06": -1.09, "DD-PBE0": -2.05, "HISS": -1.6, "HSE06, relaxed": -1.17}, "formation_energy_eV": {"r²SCAN": 0.32, "HSE06": 0.03, "DD-PBE0": -0.46, "HISS": -0.33, "HSE06, relaxed": -0.01}, "of_which_the_images'_correction_in_r²SCAN_eV": 0.11, "relaxed_at_+1,_in_r²SCAN_at_the_lower_cutoff": {"over_the_form_given_at_+1_eV": 0.88, "film's_furthest_atom_from_its_first_place_Å": 2.89}}], "level_(+1/−1)_from_the_conduction_edge_eV": {"r²SCAN": 0.67, "HSE06": 0.45, "DD-PBE0": -0.02, "HISS": 0.1}, "that_level_with_each_form_at_−1_eV": {"searched as H⁻ on metal": {"r²SCAN": 0.96, "HSE06": 0.8, "DD-PBE0": 0.33, "HISS": 0.45}, "searched as a hydroxyl beside two trapped electrons": {"r²SCAN": 0.67, "HSE06": 0.45, "DD-PBE0": -0.02, "HISS": 0.1}}, "stable_charge_at_the_conduction_edge,_before_any_hop": {"r²SCAN": "+1", "HSE06": "+1", "DD-PBE0": "−1", "HISS": "+1"}, "those_methods_agree_on_it": false, "notes": ["At charge +1, relaxing in HSE06 led to another structure, with a move of 0.8 Å, so that has no value.", "At charge +1, the film doesn't go back once the defect is undone, but in r²SCAN stays 0.08 eV over where it began.", "At charge 0, in relaxed HSE06, the electrons lie in the conduction band, so there is no value.", "At charge 0, the program warns of gap_may_close in relaxed HSE06.", "At charge 0, relaxing in HSE06 led to another structure, with a move of 2.2 Å, so that has no value.", "In the second form at −1, the film doesn't go back once the defect is undone, but in r²SCAN stays 0.83 eV over where it began."], "note_on_the_runs": "A run of rough relaxations has up to four, with the time of all and the steps of the longest.", "run_times": ["rough r²SCAN relaxations of a search, in our DFT code, 31 runs (168 to 169 atoms): 57 to 655 s each on 8 vCPUs (AMD EPYC).", "relaxations with a learned potential, and not DFT, 2 runs (169 atoms): 4 to 7 s each on one shared H100.", "r²SCAN relaxation and single point, in our DFT code, 7 runs (168 to 169 atoms): 167 to 758 s each on 8 vCPUs (AMD EPYC).", "single points in HSE06, DD-PBE0, HISS, with the search for lower states, in our DFT code, 3 runs (169 atoms): 41 to 44 s each on one H100.", "HSE06 relaxation and single point, in our DFT code, 4 runs (168 to 169 atoms): 26 to 67 s each on one H200.", "r²SCAN force constants by finite differences, in our DFT code, 3 runs (169 atoms): 275 to 559 s each on 8 vCPUs (AMD EPYC).", "single points in HSE06, DD-PBE0, HISS, with the search for lower states, in our DFT code, 2 runs (168 to 169 atoms): 48 to 86 s each on one H200.", "the molecule H₂ in each method, in our DFT code (2 atoms): 53 s on one H200.", "rough r²SCAN relaxations of a search, in our DFT code, 25 runs (168 to 169 atoms): 187 to 1,531 s each on 4 vCPUs (AMD EPYC, Intel Xeon).", "HSE06 relaxation and single point, in our DFT code (169 atoms): 26 s on one H100.", "single points in r²SCAN, HSE06, DD-PBE0, HISS, with the search for lower states, in our DFT code (168 atoms): 142 s on one H200.", "single points in HSE06, with the search for lower states, in our DFT code (168 atoms): 42 s on one H200."]}